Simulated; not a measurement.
{"formula": "Fe5CoAl6", "space_group": "P2/m", "property": "magnetic moments under pressure", "method": {"name": "r²SCAN, from cells of slightly less and more volume with the shape and atoms relaxed, at 0 K", "program": "dft", "known_error": "In our tests of r²SCAN on three strongly magnetic metals, the net moment's fall with pressure was within 12% of the measured one in two of them, but three times too small in YFe₂, and in 29 crystals whose d ln m/d ln V was 1 or more, another meta-GGA found no magnetic order in half, and typically differed by a factor of two in the rest."}, "notes": ["The remaining notes are on the crystal's structure and ground state.", "r²SCAN puts the magnetic metals Cr, Fe and Co too low in energy beside many of their compounds, so one that has been made can seem unstable, most of all where that element is among its competing phases.", "r²SCAN can give a metal moments that are too large, or that the real one lacks, and can choose the wrong order."], "caution": "The crystal's structure or ground state is in some doubt; see the notes after the results.", "values": {"log_moment_slope_with_log_volume": 1.92, "hydrostatic_bulk_modulus_GPa": 115}, "structure": {"cell": {"a": 4.063, "b": 5.989, "c": 6.256, "beta": 103.55}, "sites": [["Fe", "1a", 0, 0, 0], ["Fe", "2m", 0.3486, 0, 0.6621], ["Fe", "2n", 0.3534, 0.5, 0.6525], ["Co", "1b", 0, 0.5, 0], ["Al", "2j", 0.5, 0.2604, 0], ["Al", "4o", 0.146, 0.253, 0.3243]], "relaxed_in": "r²SCAN", "starting_structure": "a calculated one from the Alexandria database"}, "ground_state": {"method": "r²SCAN", "program": "dft", "energy_above_hull_meV_per_atom": 48, "magnetic_order": "antiferromagnetic", "kind_of_order_is_decided_in_this_method": false}, "notes_on_the_results": {"notes": ["With 2% less and more volume (steps of 0.02 in ln V), and the shape and atoms relaxed, in the same magnetic order, the pressure changes by +2.33 and −2.28 GPa, which is a bulk modulus of 115 GPa. Each 1% of volume changes a by 0.32%, b by 0.38% and c by 0.22%, and the angles too.", "The integral of the spin density's size, which is 1.04 μB per atom, changes by −4.00% when squeezed and by +3.67% when stretched, so d ln m/d ln V is 1.92.", "The remaining notes are on the crystal's structure and ground state.", "The crystal's relaxation began in space group Cmmm with 12 atoms in the primitive cell, and didn't keep that symmetry.", "Another structure of this formula, one from Alexandria in space group Cmmm, lies 22 meV per atom below the crystal.", "The magnetic order is undecided, since a last start reached a state below the one that is given, and no other orders were tried there.", "Relaxed from the opposed order's symmetrised structure and larger moments, the crystal reaches a state with parallel spins that lies 3.0 meV per Fe below the state that is given."]}, "run_times": {"this_property": ["r²SCAN relaxation in a fixed cell, 9 runs (24 atoms, 294 k-points, spin-polarised): from 52 s to 2.6 min (both of those: 3 steps) on 16 vCPUs, summing to 13 min."]}}